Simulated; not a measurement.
{"formula": "Na2UO4", "space_group": "Pbam", "property": "surface energy and band edges", "of": {"face": "(0 1 0)", "termination": "NaO, with O at 1.23 Å beneath it as cut"}, "method": {"name": "r²SCAN on a slab, with HSE06 for the band edges that are marked so", "program": "dft", "known_error": "In our tests on ten faces, ionisation energies were on average 0.4 eV off in HSE06 and 0.8 in r²SCAN, and up to 1.1 and 1.7 too low (MgO), and seven faces' affinities 0.3 and 0.4 eV off on average, and up to 0.9 and 1.2; the surface energy is untested."}, "notes": ["The cut breaks 30.1 Na–O (2.49 to 2.68 Å) bonds per nm², for the two new faces together.", "The slab is bare and stoichiometric. A learned potential (PET-OMat) chose its cut and starting positions, from which r²SCAN relaxed it, with its middle held. A reconstruction may have been missed.", "The remaining notes are on the crystal's structure and ground state.", "Where empty 5f levels set the gap, that in r²SCAN can be far narrower than a hybrid functional's, and we haven't tested it against measurement.", "With spin–orbit coupling a gap in r²SCAN is usually too narrow, so it needn't be nearer the real one than the gap without."], "values": {"surface_energy_J_per_m2": 0.46, "ionisation_energy_eV": 5.25, "electron_affinity_eV": 3.12, "ionisation_energy_hse06_eV": 6.08, "electron_affinity_hse06_eV": 2.24, "gap_at_face_eV": 2.13, "tensile_surface_stress_averaged_over_directions_N_per_m": -0.2, "outer_atoms_move_out_from_slab_middle_A": {"O": -0.1, "Na": -0.24}}, "structure": {"cell": {"a": 5.686, "b": 9.694, "c": 3.51}, "sites": [["Na", "4g", 0.0582, 0.3158, 0], ["U", "2b", 0, 0, 0.5], ["O", "4g", 0.211, 0.0543, 0], ["O", "4h", 0.1459, 0.8216, 0.5]], "relaxed_in": "r²SCAN", "starting_structure": "a calculated one from the Materials Project", "slab": {"atoms": 42, "thickness_A": 29.1, "surface_cell": {"a": 3.51, "b": 5.69, "gamma": 90.0}}}, "ground_state": {"method": "r²SCAN", "program": "dft", "energy_above_hull_meV_per_atom": 0, "magnetic_order": "none"}, "notes_on_the_results": {"notes": ["The band edges in HSE06 rest on its gap for the crystal, of 3.84 eV. Spin–orbit coupling, which is left out, may narrow this gap, as it does those of UO₃'s forms by 0.4 to 1.0 eV (Wei et al., 2025). Without it, HSE06's gaps for four of those are 0.3 to 1.3 eV wider than the measured ones.", "The values leave out spin–orbit coupling, which takes the crystal's gap from 2.13 to 1.86 eV, and can move both band edges."]}, "run_times": {"this_property": ["The learned potential PET-OMat, first guess at the structure, which DFT may not use (14 atoms): 9 s on 4 vCPUs (AMD EPYC).", "The learned potential PET-OMat, screening and relaxations of candidate slabs, 3 runs (at most 128 atoms): from 80 s (1 face) to 9.8 min (14 faces) on 16 vCPUs, summing to 13 min.", "r²SCAN relaxation in a fixed cell, 6 runs (cell with vacuum): from 15 s (28 atoms, 15 k-points, 5 steps) to 36 s (42 atoms, 10 k-points, 6 steps) on 16 vCPUs (AMD EPYC), summing to 2.4 min.", "r²SCAN single point, 8 runs: from 10 s (14 atoms, 72 k-points) to 45 s (42 atoms, 8 k-points, cell with vacuum) on 4 vCPUs (AMD EPYC), summing to 3.6 min.", "r²SCAN single point, 4 runs (cell with vacuum): from 20 s (42 atoms, 12 k-points) to 33 s (70 atoms, 12 k-points) on 16 vCPUs (AMD EPYC), summing to 97 s.", "r²SCAN single point with band energies, 3 runs (cell with vacuum): from 49 s (42 atoms, 18 k-points, bands at 23 k-points) to 65 s (70 atoms, 12 k-points, bands at 23 k-points) on 16 vCPUs (AMD EPYC), summing to 2.8 min.", "r²SCAN single point with band energies, 2 runs (14 atoms, bands at 1 k-point): 8 s (54 k-points) and 10 s (48 k-points) on 4 vCPUs (AMD EPYC).", "HSE06 single point with band energies (14 atoms, 48 k-points, bands at 1 k-point): 40 s on 16 vCPUs (Intel Xeon 6975P-C).", "HSE06 single point, 3 runs (cell with vacuum): from 3.1 min (28 atoms, 12 k-points) to 19 min (42 atoms, 8 k-points) on 16 vCPUs (AMD EPYC), summing to 27 min.", "Together these used 13 vCPU-hours.", "These runs were for 3 cuts of its faces together."]}}